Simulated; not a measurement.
{"formula": "Hg2Ga2Br7", "space_group": "Cm", "property": "magnetic ground state among collinear orders", "method": {"name": "r²SCAN+rVV10", "program": "dft", "known_error": "On oxides and halides that come out as metals without a U in our tests, it told rightly whether a magnet has a net moment or is an antiferromagnet in 25 of 44, and gave moments to 32 of 38 that have no magnetic order. Its competing phases and elements may have used any of our builds. Put on one zero, their energies agreed within 0.13 meV per atom in nine of ten, but about one magnetic run in fifty ended in another state."}, "notes": ["The moments are spins alone, and a site's is that within a sphere whose radius is about 0.4 of its atom's shortest bond.", "The values with spin–orbit coupling rest on a further run, with no atom moved and the spins started along c. All the others leave it out.", "Without a U, r²SCAN+rVV10 can turn an insulating oxide or halide with moments into a metal.", "r²SCAN+rVV10 can give a metal moments that are too large, or that the real one lacks, and can choose the wrong order."], "caution": "Some of these results are doubtful; see the notes after them.", "values": {"magnetic_order": "ferromagnetic", "kind_of_order_is_decided_in_this_method": false, "net_moment_μB_per_formula_unit": 0.42, "magnetisation_T": 0.014, "site_moments_μB": {"Hg": 0.08}, "spin_polarisation_at_fermi_level_percent": -20, "with_spin_orbit": {"net_spin_moment_μB_per_formula_unit": 0.64}, "without_it_on_the_same_k_points": {"net_spin_moment_μB_per_formula_unit": 0.63}, "list_of_orders": [{"order": "parallel spins", "energy_meV_per_magnetic_atom": -2.3}, {"order": "no moments", "energy_meV_per_magnetic_atom": 0}]}, "structure": {"cell": {"a": 9.511, "b": 10.942, "c": 6.759, "beta": 84.89}, "sites": [["Hg", "4b", 0, 0.1259, 0], ["Ga", "2a", 0.3818, 0, 0.3892], ["Ga", "2a", 0.7518, 0, 0.6061], ["Br", "2a", -0.0109, 0, 0.4926], ["Br", "2a", 0.3484, 0, 0.7278], ["Br", "2a", 0.6397, 0, 0.2938], ["Br", "4b", 0.194, 0.3218, 0.7818], ["Br", "4b", 0.3079, 0.1752, 0.2324]], "relaxed_in": "r²SCAN+rVV10", "starting_structure": "a calculated one from the Alexandria database"}, "ground_state": {"method": "r²SCAN+rVV10", "program": "dft", "energy_above_hull_meV_per_atom": 87}, "notes_on_the_results": {"notes": ["By their coarse meshes of k-points, the list's energies can be several meV off.", "The polarisation is averaged over about 0.1 eV, and is negative since it favours the minority spin.", "The crystal's relaxation moved far from the starting structure.", "The magnetic order is undecided, since the lowest states are too close to rank with confidence. One of them has no moments, and the values are for another.", "No state is clearly lower than this one, of those found from eight collinear starts. The list's distances and energies, per Hg, are from rougher runs with fewer k-points, on the structure relaxed from parallel spins. With the two compared states relaxed and with the full k-points, the best other state lies 1.4 meV per Hg higher. One rougher run, whose opposed spins are slight within the atomic spheres, ended 1.7 meV per Hg below parallel spins, and isn't counted among the other states.", "It isn't a half-metal: the minority spin has a gap of 1.17 eV, but the Fermi level lies 0.20 eV above it.", "Its states at the Fermi level have no value with spin–orbit coupling, since the ground state and the further runs with it and without it don't all have the same net moment, which may or may not be the coupling's doing."]}}